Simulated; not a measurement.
{"film": "amorphous Ta₃N₅", "guest": "Ni", "method": "Plane-wave PAW DFT in our DFT code, at Γ, in fixed periodic cells with one added atom of the guest. Many starts were proposed by a learned potential, and r²SCAN found every structure here, with a cutoff of 330 eV, coarse grids and a held total spin. Energies are single points at those structures, with a free spin and the program's search for lower electronic states, in r²SCAN, r²SCAN+rVV10 and PBEsol at 570 eV, and in HSE06 and DD-PBE0 at 510 eV. (The cutoffs are smooth, and the program's warnings quote their upper ends, 10% higher.) Another method may prefer another site, spin or path than r²SCAN's. DD-PBE0 is PBE0 with 1/ε∞ of exact exchange, here 0.11. A full shell with a wide gap was tested for a magnetic state only in r²SCAN. There is no spin–orbit coupling, and no thermal or zero-point term. A cell's highest filled and lowest empty Kohn–Sham levels are given where they lie at the guest, shifted for its images, which can put them outside the gap.", "cells": "The film is modelled by 5 periodic cells, with no surface, which were chosen from 8 for a low energy and a wide gap. They were quenched from the melt, with springs to keep hot anions from pairing: 3 by the learned potential NEP89, under 1 GPa, at a median of about 40 K/ps and 2 by the learned potential PET-MAD-S 1.6 at a median of about 300 K/ps. The learned potential PET-MAD-S 1.6 then annealed each briefly and kept whichever of 230 or more local disturbances lowered it, and r²SCAN+rVV10 relaxed it to zero stress. This record uses 2 of them.", "check_against_measurements": "We found no measured energy of solution or charge level to check these against. Ten ions' bonds in silica, two silicate glasses and As₂Se₃ were a mean of 3.7% from those in X-ray absorption, and mostly too long, which missed our mark of 3%. The measured ions have compensating charges nearby, which these lack, and six are in a glass of another composition.", "known_errors": "Cells scatter by a median 0.14 eV, and in 10 trials another seed's first search moved the stablest energy by a mean of 0.15 eV (each about 6% of a typical one), and at worst by 0.65 eV. In cells four times as large, 9 energies at charge +1 moved by a mean of 0.02 eV (about 1%), 16 at +2 by 0.10 eV (2%), and 10 at higher charges by 0.25 eV (5%), and at worst by 0.53 eV. About a tenth of charged sites have a potential that is centred away from the guest, and can be further off. VASP's r²SCAN, at the same structures, differed from 21 energies of solution by a mean of 0.04 eV (1.5%). A search twice as hard found a site over 0.1 eV lower for 16 of 81 charges, and ended that much higher for 3. Real films have rarer and deeper sites, and other defects, than a few small cells do, and their density may differ.", "film_alone": {"atoms_in_a_cell": {"N": 70, "Ta": 42}, "density_g_per_cm3": 10.28, "r²SCAN_permittivity_at_Γ_as_a_median_of_three_cells": {"static": 42.15, "optical": 8.98}, "gap_at_Γ_eV": {"r²SCAN": 1.71, "r²SCAN+rVV10": 1.7, "PBEsol": 1.41, "HSE06": 2.33, "DD-PBE0": 2.14}}, "definitions": "An energy of solution is that of moving one atom from its own crystal (ferromagnetic fcc Ni, relaxed in each semilocal method on a dense mesh), or from the vacuum, to the lowest site found in a cell. Any electrons go to or from the middle of that method's gap. A real contact sets another Fermi level, and each eV higher adds the charge × 1 eV, so a negative energy needn't mean that the metal dissolves. A charge is the whole cell's, and needn't be the guest's oxidation state. Its images are corrected by Kumagai and Oba's scheme. Charges from −1 to +3 were tried. A learned potential relaxed over 100 starts in a cell, in its voids and its bonds, and at each charge r²SCAN relaxed the lowest few and some others. In cell 1 r²SCAN also started from low sites found there for Mg. The guest replaces no atom, so a slow reaction with the film could end lower. A charge has values only if r²SCAN leaves no loose electron, hole or spin in the film in at least half of the cells, though the film's own bonds may take up or give a pair of electrons. A level under 0 or over the gap lies in a band. Two of the film's atoms count as bonded up to 0.33 Å over their covalent radii's sum, unless both are Si, Ge, B or P and they share two or more N, O or C neighbours. A bond is listed as broken or made only if their distance also changes by over 0.5 Å, and a metal's contacts with metals, Si or Ge aren't listed.", "stablest_charge_at_mid-gap": {"r²SCAN": "+2", "r²SCAN+rVV10": "+2", "PBEsol": "+2", "HSE06": "+2", "DD-PBE0": "+2"}, "its_mean_energy_of_solution_eV": {"from_its_crystal": {"r²SCAN": -0.71, "r²SCAN+rVV10": -0.84, "PBEsol": -0.36}, "from_the_free_atom": {"r²SCAN": -5.3, "r²SCAN+rVV10": -5.69, "PBEsol": -5.82, "HSE06": -4.82, "DD-PBE0": -4.82}}, "references'_moments_μB": {"the_free_atom": 2.0, "an_atom_of_its_crystal": {"r²SCAN": 0.7, "r²SCAN+rVV10": 0.7, "PBEsol": 0.6}}, "mean_charge_levels_over_the_valence_edge_eV": {"r²SCAN": {"+3/+2": 0.45, "+2/+1": 1.2, "+1/0": 1.23}, "r²SCAN+rVV10": {"+3/+2": 0.44, "+2/+1": 1.19, "+1/0": 1.22}, "PBEsol": {"+3/+2": 0.68, "+2/+1": 0.75, "+1/0": 0.81}, "HSE06": {"+3/+2": 0.6, "+2/+1": 1.78, "+1/0": 1.83}, "DD-PBE0": {"+3/+2": 0.66, "+2/+1": 1.41, "+1/0": 1.43}}, "methods_agree_on": {"the_stablest_charge": true, "the_sign_from_its_crystal": true, "the_sign_from_the_free_atom": true}, "by_charge": {"0": {"mean_from_its_crystal_eV": {"r²SCAN": 0.01, "r²SCAN+rVV10": -0.14, "PBEsol": -0.21}, "mean_from_the_free_atom_eV": {"r²SCAN": -4.58, "r²SCAN+rVV10": -4.98, "PBEsol": -5.67, "HSE06": -3.53, "DD-PBE0": -4.12}, "r²SCAN_lowest_sites": {"cell 1": {"from_its_crystal_eV": 0.31, "film's_bonds_changed": "none", "neighbours_Å": "N 1.95, N 2.00, N 2.09, N 2.18, N 2.26, Ta 2.53", "guest's_Bader_charge_e": 0.76, "cell's_moment_μB": 0.0, "guest's_Hirshfeld_moment_μB": 0.86, "atoms_within_3.6_Å_of_the_guest_xyz": "N -1.57 -0.27 1.12; N 1.91 0.40 -0.43; N 0.37 1.89 0.81; N -1.24 1.43 -1.08; N -0.70 -1.44 -1.60; Ta 0.62 2.08 -1.29; Ta 1.84 0.93 1.82; Ta -2.39 1.58 0.51; N 0.92 0.84 -2.94; N 2.52 -1.14 1.74; Ta 0.35 -3.11 -1.10; N -0.04 1.15 3.23; Ta -1.26 -0.39 3.16; N 0.38 -3.38 0.78; Ta -3.16 -1.35 0.97; Ta 0.59 -1.06 -3.39"}, "cell 2": {"from_its_crystal_eV": -0.28, "film's_bonds_changed": "none", "neighbours_Å": "N 1.93, N 1.96, N 1.97, N 2.53, Ta 2.69", "guest's_Bader_charge_e": 0.38, "cell's_moment_μB": 0, "highest_filled_level": {"over_the_film's_valence_edge_eV": 0.33, "share_on_the_guest": 0.54}, "atoms_within_3.6_Å_of_the_guest_xyz": "N 0.63 -0.60 1.72; N -1.08 1.32 -0.97; N -0.77 -1.60 -0.85; N 1.88 -0.69 -1.55; Ta 2.22 0.95 1.20; Ta -2.67 0.63 0.00; Ta -0.23 2.72 0.43; Ta -0.49 0.72 2.72; Ta 1.07 -2.51 -1.16; N -1.96 1.58 1.71; N 2.02 2.25 -0.48; N 0.76 2.26 2.23; Ta -1.56 -1.12 -2.68; N 3.30 -0.54 0.57; Ta 0.74 -2.59 2.23; N -3.15 -1.11 1.06; N -1.21 -2.84 1.76"}}}, "+1": {"mean_from_its_crystal_eV": {"r²SCAN+rVV10": -0.5, "PBEsol": -0.31}, "mean_from_the_free_atom_eV": {"r²SCAN": -4.95, "r²SCAN+rVV10": -5.35, "PBEsol": -5.77, "HSE06": -4.2, "DD-PBE0": -4.48}, "r²SCAN_lowest_sites": {"cell 1": {"from_its_crystal_eV": -0.3, "charge_correction_in_that_eV": 0.03, "film's_bonds_changed": "none", "neighbours_Å": "N 1.94, N 1.99, N 2.08, N 2.18, N 2.31, Ta 2.52", "guest's_Bader_charge_e": 0.76, "cell's_moment_μB": 1.0, "guest's_Hirshfeld_moment_μB": 0.87, "highest_filled_level": {"over_the_film's_valence_edge_eV": 0.51, "share_on_the_guest": 0.52}, "atoms_within_3.6_Å_of_the_guest_xyz": "N -1.57 -0.27 1.10; N 1.90 0.40 -0.43; N 0.35 1.89 0.80; N -1.25 1.42 -1.09; N -0.73 -1.47 -1.64; Ta 0.61 2.06 -1.30; Ta 1.84 0.93 1.81; Ta -2.41 1.59 0.49; N 0.91 0.83 -2.95; N 2.51 -1.14 1.75; Ta 0.34 -3.11 -1.12; Ta -1.27 -0.38 3.14; N -0.04 1.14 3.22; N 0.37 -3.37 0.76; Ta -3.15 -1.34 0.92"}, "cell 2": {"charge_correction_in_that_eV": 0.03, "film's_bonds_changed": {"broken": {"Ta–N": 1}, "made": {"Ta–N": 3}}, "neighbours_Å": "N 2.02, N 2.08, N 2.09, N 2.10, N 2.14, Ta 2.63", "guest's_Bader_charge_e": 0.93, "cell's_moment_μB": 1.0, "guest's_Hirshfeld_moment_μB": 1.05, "highest_filled_level": {"over_the_film's_valence_edge_eV": 1.21, "share_on_the_guest": 0.47}, "atoms_within_3.6_Å_of_the_guest_xyz": "N -1.53 -0.55 -1.20; N -0.74 -1.43 1.31; N -0.83 1.28 1.43; N 1.76 0.20 1.13; N 0.77 1.59 -1.20; Ta 1.09 2.16 1.04; Ta -1.52 -2.41 -0.16; Ta -2.18 0.26 2.34; Ta 0.31 1.39 -3.02; N -2.52 2.30 -0.66; Ta -3.40 0.57 -0.56; N -0.14 -3.20 -1.44; N 1.74 -2.06 2.31"}}}, "+2": {"mean_from_its_crystal_eV": {"r²SCAN": -0.71, "r²SCAN+rVV10": -0.84}, "mean_from_the_free_atom_eV": {"r²SCAN": -5.3, "r²SCAN+rVV10": -5.69, "PBEsol": -5.82, "HSE06": -4.82, "DD-PBE0": -4.82}, "r²SCAN_lowest_sites": {"cell 1": {"from_its_crystal_eV": -0.39, "charge_correction_in_that_eV": 0.22, "film's_bonds_changed": "none", "neighbours_Å": "N 2.08, N 2.12, N 2.15, N 2.17", "guest's_Bader_charge_e": 1.1, "cell's_moment_μB": 2.0, "guest's_Hirshfeld_moment_μB": 1.56, "lowest_empty_level": {"over_the_film's_valence_edge_eV": 0.96, "share_on_the_guest": 0.7}, "atoms_within_3.6_Å_of_the_guest_xyz": "N -1.14 1.67 -0.47; N -1.92 -0.84 -0.29; N -0.04 -1.04 1.88; N 1.99 0.59 -0.62; Ta -2.67 0.83 0.49; N -0.64 -2.99 -0.21; Ta 0.67 -2.83 1.43; N -2.08 0.99 2.32; Ta -1.92 -1.83 -2.09; N 2.11 -2.62 -0.30; Ta 3.17 -1.04 -0.63; N -0.05 -2.07 -2.73; N 1.62 2.85 1.29; Ta -0.73 3.04 -1.67"}, "cell 2": {"from_its_crystal_eV": -1.03, "charge_correction_in_that_eV": 0.11, "film's_bonds_changed": {"broken": {"Ta–N": 1}}, "neighbours_Å": "N 1.84, N 1.87, N 1.94, N 1.95", "guest's_Bader_charge_e": 0.89, "cell's_moment_μB": 0, "highest_filled_level": {"over_the_film's_valence_edge_eV": 0.28, "share_on_the_guest": 0.48}, "atoms_within_3.6_Å_of_the_guest_xyz": "N 1.74 -0.53 0.26; N -0.58 -1.70 0.50; N -1.64 0.32 -0.97; N 0.82 1.69 -0.56; Ta -1.04 2.21 -1.46; Ta 2.64 0.85 -0.80; Ta -2.63 -1.37 0.22; Ta -1.15 -0.78 -2.68; N 0.42 0.44 -3.03; N 0.51 1.45 2.73; Ta 2.02 -2.30 0.92; N 0.98 -1.68 2.73; Ta -0.73 -2.76 2.13"}}}, "+3": {"mean_from_its_crystal_eV": {"r²SCAN": -0.31, "r²SCAN+rVV10": -0.43, "PBEsol": -0.33}, "mean_from_the_free_atom_eV": {"r²SCAN": -4.9, "r²SCAN+rVV10": -5.28, "PBEsol": -5.79, "HSE06": -4.25, "DD-PBE0": -4.41}, "r²SCAN_lowest_sites": {"cell 1": {"from_its_crystal_eV": 0.04, "charge_correction_in_that_eV": 0.26, "film's_bonds_changed": {"broken": {"Ta–N": 1}}, "neighbours_Å": "N 1.89, N 1.92, N 1.96, N 2.06, N 2.06", "guest's_Bader_charge_e": 1.0, "cell's_moment_μB": 1.0, "guest's_Hirshfeld_moment_μB": 0.7, "lowest_empty_level": {"over_the_film's_valence_edge_eV": 0.8, "share_on_the_guest": 0.53}, "atoms_within_3.6_Å_of_the_guest_xyz": "N -0.98 0.08 -1.62; N 1.07 -0.30 1.56; N 1.30 -1.27 -0.73; N -1.74 0.29 1.06; N 0.23 1.96 0.60; Ta -0.64 -0.34 2.59; Ta 0.58 -1.05 -2.46; Ta 2.14 1.46 0.99; Ta -2.78 0.03 -0.76; Ta 2.40 -1.85 1.00; N 2.30 2.05 -0.98; Ta -1.59 2.47 1.49; Ta 0.38 3.34 -0.93; N 0.74 0.85 -3.41"}, "cell 2": {"from_its_crystal_eV": -0.65, "charge_correction_in_that_eV": 0.27, "film's_bonds_changed": {"broken": {"Ta–N": 1}}, "neighbours_Å": "N 1.78, N 1.87, N 1.89, N 1.97", "guest's_Bader_charge_e": 1.06, "cell's_moment_μB": 1.0, "guest's_Hirshfeld_moment_μB": 0.58, "lowest_empty_level": {"over_the_film's_valence_edge_eV": 0.58, "share_on_the_guest": 0.45}, "atoms_within_3.6_Å_of_the_guest_xyz": "N 1.69 -0.53 0.19; N -0.63 -1.69 0.48; N -1.63 0.34 -0.90; N 0.75 1.72 -0.58; Ta 2.57 0.94 -0.87; Ta -1.14 2.24 -1.51; Ta -2.71 -1.34 0.20; Ta -1.25 -0.76 -2.71; N 0.43 1.46 2.69; N 0.33 0.47 -3.05; Ta 1.95 -2.34 0.89; N 0.91 -1.66 2.70; Ta -0.80 -2.74 2.11"}}}}, "charges_with_no_value": {"−1": "In r²SCAN an electron lies in the film, away from the guest, in most or all of the cells."}, "doubts": ["Some of these results are doubtful; see the notes after them."], "notes_on_the_results": {"doubts": ["At charge 0 in cell 1, in r²SCAN, r²SCAN+rVV10, PBEsol, HSE06 and DD-PBE0, an electron lies in the film, away from the guest.", "At charge 0 in cell 1, the state in r²SCAN, r²SCAN+rVV10, PBEsol, HSE06 and DD-PBE0 has a moment of about 0 μB, but the structure was found with 2.", "At charge +2 in cell 1, the state in PBEsol has a moment of about 0 μB, but the structure was found with 2.", "At charge +2, the cells' sites rank quite differently in PBEsol than in r²SCAN, so the mean there is probably too high, and its levels unsure."]}, "run_times": ["the guest's starting places, by geometry alone, 2 runs: 6 s each on 4 vCPUs (AMD EPYC).", "relaxations with a learned potential, and not DFT, 20 runs (113 atoms): 6 to 19 s each on one shared H100.", "relaxations at each charge, in r²SCAN at the searches' cutoff, in our DFT code, 2 runs (113 atoms): 211 to 250 s each on one H100.", "relaxations at each charge, in r²SCAN at the searches' cutoff, in our DFT code, 4 runs (113 atoms): 211 to 1,062 s each on 4 vCPUs (AMD EPYC 9755).", "single points in r²SCAN, then r²SCAN+rVV10, then PBEsol, with the search for lower states, in our DFT code, 10 runs (112 to 113 atoms): 168 to 923 s each on 8 vCPUs (AMD EPYC, AMD EPYC 9755).", "single points in HSE06, then DD-PBE0, with the search for lower states, in our DFT code, 2 runs (112 atoms): 21 to 22 s each on one H200.", "relaxations of the film with the guest taken out, in r²SCAN at the searches' cutoff, in our DFT code, 2 runs (112 atoms): 379 to 418 s each on 4 vCPUs (AMD EPYC 9755).", "single points in HSE06, then DD-PBE0, with the search for lower states, in our DFT code, 8 runs (113 atoms): 36 to 70 s each on one H100.", "single points in r²SCAN, with the search for lower states, in our DFT code (112 atoms): 131 s on 8 vCPUs (AMD EPYC 9755).", "the free atom in r²SCAN, in our DFT code (1 atoms): 366 s on 8 vCPUs (AMD EPYC).", "the free atom in r²SCAN+rVV10, in our DFT code (1 atoms): 402 s on 8 vCPUs (AMD EPYC).", "the free atom in PBEsol, in our DFT code (1 atoms): 344 s on 8 vCPUs (AMD EPYC).", "the free atom in HSE06, in our DFT code (1 atoms): 171 s on 8 vCPUs (AMD EPYC).", "the free atom in DD-PBE0, in our DFT code (1 atoms): 124 s on 8 vCPUs (Intel Xeon).", "the guest's own crystal, relaxed in r²SCAN, in our DFT code (1 atoms): 9 s on 8 vCPUs (AMD EPYC).", "the guest's own crystal, relaxed in r²SCAN+rVV10, in our DFT code (1 atoms): 8 s on 8 vCPUs (AMD EPYC).", "the guest's own crystal, relaxed in PBEsol, in our DFT code (1 atoms): 8 s on 8 vCPUs (AMD EPYC)."]}